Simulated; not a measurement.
{"material": "amorphous Hf₀.₈Zr₀.₂O₁.₂₂N₀.₅₂ on Ge", "family": "amorphous insulators on silicon, germanium and other cubic channels", "design": {"channel": "Ge", "host": "Hf", "guest": "Zr", "share": 0.2, "nitrogen": 0.3}, "what": "one cell of amorphous Hf₀.₈Zr₀.₂O₁.₂₂N₀.₅₂", "formula": "Hf28Zr7N18O43", "method": "Quenched from the melt with the learned potential PET-MAD, which also gave the vibrations, and relaxed with its cell in r²SCAN (our DFT code). The gap with vibrations is from one snapshot, so its difference from the gap at rest is noisy. A gap is at Γ. It passes over one filled level for every 20 anions, and up to as many empty ones that are spread over fewer than ten atoms. The optical permittivity is from r²SCAN in VASP.", "check_against_measurements": {"summary": "This method failed its check, against internal photoemission from one group on 12 channels and photoemission from seven groups on silicon. Between channels, a change in the insulator's conduction edge over the channel's valence edge was 0.68 eV off (root mean square), where 0.5 was allowed and predicting no change gives 0.70. A change of insulator was 0.69 eV off for electrons, against 0.64, and 0.87 for holes, against 0.92. Without silica, both were about twice as far off as predicting no change. Against internal photoemission, the conduction edges of insulators other than silica lay 0.5 eV too low on silicon, on average, and 0.5 eV too high on germanium. Barriers for holes were 0.7 eV too high on average, and Al₂O₃'s and HfO₂'s on silicon 0.9 to 2.3 eV too high. Nine of the alloy channels weren't compared, SiGe among them. The channel's gap, which the barrier for electrons subtracts, is unchecked, as are the density, the permittivity and the bonds.", "properties": {}}, "caveats": ["By our own rule, a cell is partly crystallised if its cations' strongest Bragg peak is over half a perfect crystal's. Glassy ones have 0.15 to 0.4 of it, and some lie between.", "The hybrid's gaps of these glasses can miss those of real films by about 2 eV either way. Silica's is 9.9 eV against a measured 8.9 (Afanas'ev and Stesmans, 2000)."], "quench_ps": 13.8, "partly_crystallised": false, "density_g_cm3": 8.54, "optical_permittivity_zz": 5.035, "gap_ev": {"r2scan": 3.278, "hse06": 4.108, "dielectric_dependent_pbe0": 4.445, "dielectric_dependent_pbe0_with_vibrations": 4.367}, "cations": {"Hf": {"anions_around": 5.964, "median_bond_angstrom": 2.127}, "Zr": {"anions_around": 6.143, "median_bond_angstrom": 2.148}}, "largest_force_left_ev_angstrom": 0.033, "structure_from_learned_potential": {"lattice_angstrom": [[10.803, 0.0, 0.0], [0.0, 10.803, 0.0], [0.0, 0.0, 10.803]], "sites_fractional": [["Hf", 0.9872, 0.3231, 0.9593], ["O", 0.044, 0.3242, 0.3143], ["N", 0.9956, 0.7351, 0.8561], ["O", 0.6229, 0.2095, 0.2137], ["Hf", 0.9819, 0.9736, 0.3141], ["Hf", 0.5625, 0.3352, 0.3474], ["Zr", 0.7982, 0.5893, 0.1734], ["Hf", 0.1942, 0.1962, 0.3543], ["O", 0.4592, 0.1372, 0.6944], ["N", 0.7302, 0.372, 0.4285], ["N", 0.1477, 0.7947, 0.599], ["Hf", 0.1424, 0.0473, 0.048], ["N", 0.5632, 0.9453, 0.1688], ["O", 0.7829, 0.6941, 0.0043], ["N", 0.3876, 0.7299, 0.1893], ["Hf", 0.6598, 0.513, 0.5412], ["Hf", 0.4488, 0.0931, 0.1071], ["O", 0.6149, 0.1419, 0.0044], ["Hf", 0.8587, 0.0723, 0.8368], ["Zr", 0.7735, 0.8096, 0.5534], ["O", 0.0733, 0.8872, 0.1384], ["O", 0.9693, 0.2123, 0.796], ["O", 0.7034, 0.126, 0.7569], ["O", 0.1893, 0.5536, 0.5624], ["Zr", 0.0842, 0.8728, 0.758], ["Hf", 0.2803, 0.8777, 0.4832], ["O", 0.6524, 0.3696, 0.9141], ["O", 0.9519, 0.9935, 0.6892], ["Hf", 0.5196, 0.8065, 0.2971], ["Hf", 0.6609, 0.8073, 0.9007], ["Hf", 0.3599, 0.0053, 0.8019], ["O", 0.2636, 0.3501, 0.4402], ["O", 0.0126, 0.9742, 0.9315], ["O", 0.2364, 0.6973, 0.015], ["Hf", 0.0796, 0.1516, 0.6362], ["Hf", 0.5352, 0.5205, 0.8384], ["O", 0.4683, 0.6304, 0.7122], ["Hf", 0.8586, 0.6189, 0.7693], ["O", 0.4361, 0.9527, 0.394], ["N", 0.364, 0.713, 0.4708], ["Hf", 0.7183, 0.3104, 0.0762], ["O", 0.845, 0.8925, 0.1933], ["O", 0.396, 0.179, 0.9226], ["O", 0.2575, 0.121, 0.5187], ["O", 0.6801, 0.9599, 0.5076], ["Zr", 0.076, 0.4419, 0.6704], ["Hf", 0.0404, 0.6777, 0.4654], ["O", 0.8537, 0.1793, 0.0122], ["O", 0.9259, 0.83, 0.4383], ["N", 0.9246, 0.6092, 0.5979], ["O", 0.9094, 0.5794, 0.3207], ["O", 0.8387, 0.1125, 0.2871], ["Hf", 0.3866, 0.8006, 0.994], ["N", 0.9734, 0.4715, 0.8356], ["Hf", 0.5196, 0.0347, 0.5368], ["Hf", 0.5682, 0.2185, 0.8375], ["N", 0.0089, 0.6525, 0.1082], ["N", 0.314, 0.9771, 0.0258], ["O", 0.4494, 0.3633, 0.765], ["O", 0.4175, 0.4526, 0.9874], ["N", 0.162, 0.5906, 0.3156], ["O", 0.4004, 0.9212, 0.634], ["O", 0.6302, 0.6753, 0.2238], ["O", 0.2281, 0.5415, 0.8008], ["O", 0.0966, 0.1005, 0.2176], ["Hf", 0.7302, 0.0325, 0.1437], ["N", 0.8781, 0.4149, 0.1058], ["Hf", 0.0468, 0.4798, 0.2036], ["Hf", 0.1008, 0.5921, 0.9396], ["Hf", 0.3256, 0.535, 0.4103], ["N", 0.1374, 0.4288, 0.0377], ["Hf", 0.4889, 0.5666, 0.1281], ["O", 0.1855, 0.0394, 0.7553], ["O", 0.9814, 0.3141, 0.5711], ["O", 0.4248, 0.4578, 0.268], ["Hf", 0.8998, 0.2566, 0.4055], ["O", 0.6621, 0.6879, 0.4755], ["O", 0.5085, 0.9153, 0.8803], ["Zr", 0.1832, 0.7381, 0.1978], ["O", 0.149, 0.2114, 0.9626], ["O", 0.6947, 0.5136, 0.7262], ["N", 0.7455, 0.7797, 0.7397], ["O", 0.2819, 0.8171, 0.8177], ["N", 0.2068, 0.3028, 0.7091], ["N", 0.5332, 0.671, 0.9632], ["Hf", 0.9337, 0.8168, 0.0286], ["N", 0.4862, 0.4461, 0.5098], ["N", 0.0233, 0.1077, 0.4528], ["Hf", 0.2982, 0.6759, 0.6748], ["O", 0.1505, 0.8591, 0.3491], ["O", 0.7755, 0.9434, 0.9687], ["Zr", 0.3712, 0.2949, 0.5903], ["O", 0.3376, 0.1712, 0.2288], ["O", 0.4991, 0.2009, 0.4604], ["Zr", 0.2787, 0.3451, 0.8974], ["O", 0.6418, 0.4559, 0.1662]]}, "structure_after_r2scan": {"lattice_angstrom": [[10.761, 0.242, -0.007], [0.242, 11.028, -0.232], [-0.007, -0.232, 10.786]], "sites_fractional": [["Hf", 0.9897, 0.3303, 0.9507], ["O", 0.0403, 0.3214, 0.3121], ["N", 0.0032, 0.7387, 0.856], ["O", 0.6453, 0.2392, 0.2133], ["Hf", 0.9776, 0.9736, 0.3271], ["Hf", 0.5631, 0.3239, 0.3678], ["Zr", 0.8071, 0.6016, 0.1599], ["Hf", 0.1918, 0.1952, 0.3584], ["O", 0.4555, 0.1278, 0.6933], ["N", 0.7231, 0.3659, 0.4535], ["N", 0.1486, 0.7885, 0.5993], ["Hf", 0.1375, 0.0502, 0.053], ["N", 0.5717, 0.9724, 0.1688], ["O", 0.7894, 0.702, 0.9921], ["N", 0.392, 0.7542, 0.1898], ["Hf", 0.6365, 0.5065, 0.5699], ["Hf", 0.4412, 0.0981, 0.097], ["O", 0.6103, 0.1502, 0.0072], ["Hf", 0.8582, 0.0734, 0.8385], ["Zr", 0.7676, 0.7799, 0.5455], ["O", 0.0888, 0.8806, 0.1265], ["O", 0.959, 0.2135, 0.7944], ["O", 0.7009, 0.1132, 0.7516], ["O", 0.1821, 0.5532, 0.5599], ["Zr", 0.0836, 0.8726, 0.7567], ["Hf", 0.2826, 0.8516, 0.482], ["O", 0.6568, 0.3568, 0.9], ["O", 0.9531, 0.9947, 0.6906], ["Hf", 0.5391, 0.8407, 0.2848], ["Hf", 0.6597, 0.8132, 0.8995], ["Hf", 0.3572, 0.0061, 0.8], ["O", 0.2609, 0.3473, 0.4401], ["O", 0.0112, 0.9774, 0.9336], ["O", 0.2474, 0.6846, 0.0147], ["Hf", 0.0754, 0.1516, 0.6425], ["Hf", 0.5401, 0.5142, 0.8529], ["O", 0.4747, 0.599, 0.7071], ["Hf", 0.8604, 0.6285, 0.7722], ["O", 0.4091, 0.952, 0.3883], ["N", 0.3651, 0.6909, 0.4889], ["Hf", 0.7213, 0.3243, 0.0706], ["O", 0.8513, 0.9093, 0.1883], ["O", 0.3928, 0.1801, 0.9209], ["O", 0.2511, 0.1342, 0.5256], ["O", 0.6427, 0.9082, 0.4597], ["Zr", 0.0845, 0.4428, 0.67], ["Hf", 0.042, 0.6806, 0.4637], ["O", 0.8529, 0.1828, 0.0134], ["O", 0.9174, 0.8295, 0.437], ["N", 0.9176, 0.6308, 0.5955], ["O", 0.9125, 0.578, 0.3146], ["O", 0.8392, 0.117, 0.2958], ["Hf", 0.38, 0.8025, 0.9911], ["N", 0.9782, 0.4785, 0.8305], ["Hf", 0.5077, 0.0198, 0.5292], ["Hf", 0.5667, 0.2108, 0.8359], ["N", 0.0094, 0.656, 0.1079], ["N", 0.312, 0.985, 0.0173], ["O", 0.4496, 0.3565, 0.7707], ["O", 0.4209, 0.4601, 0.9968], ["N", 0.1705, 0.5852, 0.3091], ["O", 0.3935, 0.9183, 0.6285], ["O", 0.6427, 0.6952, 0.2251], ["O", 0.2305, 0.5398, 0.7976], ["O", 0.1009, 0.0833, 0.2322], ["Hf", 0.7375, 0.0544, 0.1405], ["N", 0.8853, 0.4178, 0.0992], ["Hf", 0.0504, 0.4767, 0.2057], ["Hf", 0.1033, 0.593, 0.9394], ["Hf", 0.3269, 0.5224, 0.4125], ["N", 0.1409, 0.4303, 0.0312], ["Hf", 0.4902, 0.5831, 0.1352], ["O", 0.1815, 0.0361, 0.7548], ["O", 0.9874, 0.32, 0.5729], ["O", 0.4544, 0.4679, 0.2749], ["Hf", 0.8976, 0.2616, 0.4124], ["O", 0.6586, 0.6545, 0.4849], ["O", 0.5049, 0.9188, 0.8819], ["Zr", 0.1856, 0.7329, 0.196], ["O", 0.1449, 0.2098, 0.9727], ["O", 0.704, 0.5197, 0.7465], ["N", 0.7372, 0.7834, 0.7338], ["O", 0.2844, 0.8136, 0.8147], ["N", 0.2036, 0.3017, 0.7229], ["N", 0.5314, 0.6788, 0.9611], ["Hf", 0.938, 0.8245, 0.0268], ["N", 0.4718, 0.4256, 0.5199], ["N", 0.0149, 0.1089, 0.4619], ["Hf", 0.3005, 0.6644, 0.6785], ["O", 0.1402, 0.8437, 0.3548], ["O", 0.7754, 0.9479, 0.9645], ["Zr", 0.3665, 0.2861, 0.5964], ["O", 0.3336, 0.1792, 0.2255], ["O", 0.5017, 0.1851, 0.4619], ["Zr", 0.2825, 0.344, 0.9051], ["O", 0.655, 0.4915, 0.1181]]}, "run_times": ["r²SCAN and HSE06 on the channel's crystal in our DFT code (8 atoms): 44 s on 16 vCPUs (Intel Xeon).", "melt, quench and vibrations of the glass with PET-MAD, 6 runs (96 atoms): 1,686 to 1,730 s each on 4 vCPUs (AMD EPYC).", "r²SCAN relaxation of the glass in our DFT code, 6 runs (96 atoms): 181 to 949 s each on 16 vCPUs (AMD EPYC, Intel Xeon).", "levels of the glass in our DFT code, once with HSE06 and twice with dielectric-dependent PBE0, 6 runs (96 atoms): 407 to 654 s each on 16 vCPUs (AMD EPYC, Intel Xeon).", "melt and quench of the insulator on the channel with PET-MAD, 10 runs (228 atoms): 990 to 1,280 s each on 16 vCPUs (AMD EPYC).", "r²SCAN relaxation of the stack in our DFT code, 10 runs (228 atoms): 233 to 1,246 s each on 16 vCPUs (AMD EPYC, Intel Xeon)."]}